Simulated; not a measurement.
{"formula": "La3FeGaS7", "space_group": "P6_3", "property": "a calculation that gave no result", "of": {"calculation": "a slab", "settings": {"faces": 3, "most_electrons": 3000, "hybrid_electrons": 1200, "states": true, "thickness": 12, "hybrid": true}, "face": "(1 1 -2 1)"}, "method": {"name": "a slab, for the crystal as relaxed in r²SCAN", "program": "dft"}, "notes": ["Those differ slightly, which adds to the error of any difference between the runs, and can by itself fail a check.", "The remaining notes are on the crystal's structure and ground state.", "r²SCAN can choose the wrong magnetic order, or give one to a crystal that really has none."], "caution": "The crystal's structure or ground state is in some doubt; see the notes after the results.", "structure": {"cell": {"a": 10.194, "c": 6.095}, "sites": [["La", "6c", 0.1426, 0.3738, 0], ["Fe", "2a", 0, 0, 0.207], ["Ga", "2b", "1/3", "2/3", 0.5801], ["S", "2b", "1/3", "2/3", 0.2133], ["S", "6c", 0.0886, 0.2287, 0.451], ["S", "6c", 0.0983, 0.5791, 0.7264]], "relaxed_in": "r²SCAN", "starting_structure": "a measured one from the Crystallography Open Database"}, "ground_state": {"method": "r²SCAN", "program": "dft", "energy_above_hull_meV_per_atom": 0, "magnetic_order": "antiferromagnetic", "kind_of_order_is_decided_in_this_method": false}, "notes_on_the_results": {"notes": ["The slab of (1 1 -2 1) gave no values. A run needed more time or memory than it was given.", "The remaining notes are on the crystal's structure and ground state.", "The magnetic order is undecided, since the states that were compared may fill their orbitals differently.", "A distortion to a lower symmetry strains the crystal by up to 0.6% and shifts atoms by up to 0.04 Å, which is averaged out in the structure that is given.", "Without a U, the gap in r²SCAN of a compound with moments on an open d shell can be several times too narrow."]}, "run_times": {"this_calculation": ["The learned potential PET-OMat, first guess at the structure, which DFT may not use (48 atoms): 11 s on 4 vCPUs (Intel Xeon).", "The learned potential PET-OMat, screening and relaxations of candidate slabs, 5 runs: from 9 s (at most 96 atoms) to 8.6 min (at most 200 atoms, 7 faces) on 16 vCPUs, summing to 18 min.", "r²SCAN single point, 6 runs (spin-polarised, cell with vacuum): from 4.5 min (144 atoms, 6 k-points) to 52 min (144 atoms, 24 k-points) on 32 vCPUs, summing to 2.2 h.", "r²SCAN single point, 7 runs (spin-polarised): from 85 s (48 atoms, 6 k-points, cell with vacuum) to 4.2 min (96 atoms, 6 k-points, cell with vacuum) on 16 vCPUs (AMD EPYC), summing to 18 min.", "r²SCAN single point, out of memory (240 atoms, 16 k-points, spin-polarised, cell with vacuum): 21 s on 16 vCPUs (AMD EPYC).", "r²SCAN relaxation in a fixed cell (48 atoms, 12 k-points, spin-polarised, cell with vacuum, 6 steps): 4.9 min on 16 vCPUs (AMD EPYC).", "r²SCAN relaxation in a fixed cell, 2 runs (6 k-points, spin-polarised, cell with vacuum, 7 steps): 5.3 min (96 atoms) and 14 min (144 atoms) on 32 vCPUs (AMD EPYC).", "r²SCAN relaxation in a fixed cell (96 atoms, 12 k-points, spin-polarised, cell with vacuum, 4 steps): 91 min on 16 vCPUs (AMD EPYC).", "r²SCAN single point (96 atoms, 15 k-points, spin-polarised, cell with vacuum): 2.4 h on 16 vCPUs (AMD EPYC).", "r²SCAN single point (48 atoms, 264 k-points, spin-polarised): 58 min on 32 vCPUs (AMD EPYC).", "r²SCAN single point with band energies (96 atoms, 15 k-points, bands at 17 k-points, spin-polarised, cell with vacuum): 2.7 h on 16 vCPUs (AMD EPYC).", "HSE06 single point with band energies (24 atoms, 12 k-points, bands at 1 k-point, spin-polarised): 2.5 min on 16 vCPUs (AMD EPYC).", "r²SCAN single point with band energies, 2 runs (24 atoms, bands at 1 k-point, spin-polarised): 22 s (12 k-points) and 51 s (45 k-points) on 16 vCPUs (AMD EPYC).", "r²SCAN single point with band energies (144 atoms, 6 k-points, bands at 14 k-points, spin-polarised, cell with vacuum): 10 min on 32 vCPUs (AMD EPYC).", "HSE06 single point, with its SCF unconverged, 2 runs (48 atoms, 6 k-points, spin-polarised, cell with vacuum): 15 to 34 min each on 16 vCPUs (AMD EPYC).", "HSE06 single point (96 atoms, 2 k-points, spin-polarised, cell with vacuum): 14 min on 32 vCPUs (Intel Xeon).", "Together these used 258 vCPU-hours."]}}